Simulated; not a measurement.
{"formula": "Y(HCO2)3", "space_group": "R3m", "property": "infrared spectrum", "method": {"name": "r²SCAN, from the harmonic vibrations at Γ and the Born charges", "program": "dft", "known_error": "In our tests of r²SCAN on 200 measured infrared and Raman lines of 41 crystals, half of the frequencies were within 1.6% and nine in ten within 7%, soft ones worst, but no intensity was compared with a measurement."}, "notes": ["By symmetry, the optical modes are 8A1 + 12E, seen in both Raman and infrared spectra; and 4A2, seen in neither.", "Only a few kinds of bond are examined in naming a mode's motion, so it may also stretch others.", "The lines are at their harmonic, transverse frequencies. Stability away from Γ wasn't calculated. Intensities are areas, averaged over directions and for a mole of the formula as it's written. A relative one has the largest as 100, and is null where symmetry forbids the line. Brackets give the direction of the field that is absorbed. Only the main shares of the kinetic energy are given.", "Harmonic stretches of bonds to H lie several per cent above the real ones.", "The remaining notes are on the crystal's structure and ground state.", "The gap in r²SCAN is typically 20 to 30% too narrow, by our tests."], "values": {"infrared_active_lines": 20, "strongest_line_cm-1": 1601, "its_intensity_km_per_mol": 3799, "total_intensity_km_per_mol": 7238, "highest_polar_longitudinal_frequency_cm-1": 3068, "lines": [{"frequency_cm-1": 143, "symmetry": "A2", "relative_intensity": null, "raman_active": false, "kinetic_energy": "O 93%", "motion": "turns HCO₂ groups"}, {"frequency_cm-1": 154, "symmetry": "E (⊥ c)", "relative_intensity": 1, "raman_active": true, "kinetic_energy": "O 62%, C 21%", "motion": "shifts HCO₂ groups"}, {"frequency_cm-1": 175, "symmetry": "A1 (∥ c)", "relative_intensity": 6, "raman_active": true, "kinetic_energy": "Y 60%, O 27%", "motion": "stretches Y–O"}, {"frequency_cm-1": 181, "symmetry": "E (⊥ c)", "relative_intensity": 0, "raman_active": true, "kinetic_energy": "C 35%, O 34%, H 25%", "motion": "turns HCO₂ groups"}, {"frequency_cm-1": 208, "symmetry": "E (⊥ c)", "relative_intensity": 1, "raman_active": true, "kinetic_energy": "O 69%, C 24%", "motion": "shifts HCO₂ groups"}, {"frequency_cm-1": 244, "symmetry": "E (⊥ c)", "relative_intensity": 25, "raman_active": true, "kinetic_energy": "O 57%, Y 31%", "motion": "stretches Y–O"}, {"frequency_cm-1": 246, "symmetry": "A2", "relative_intensity": null, "raman_active": false, "kinetic_energy": "O 66%, C 30%", "motion": "shifts HCO₂ groups"}, {"frequency_cm-1": 266, "symmetry": "E (⊥ c)", "relative_intensity": 3, "raman_active": true, "kinetic_energy": "O 75%", "motion": "turns HCO₂ groups"}, {"frequency_cm-1": 270, "symmetry": "A1 (∥ c)", "relative_intensity": 0, "raman_active": true, "kinetic_energy": "O 84%, C 16%", "motion": "shifts HCO₂ groups"}, {"frequency_cm-1": 293, "symmetry": "A2", "relative_intensity": null, "raman_active": false, "kinetic_energy": "O 36%, H 34%, C 30%", "motion": "turns HCO₂ groups"}, {"frequency_cm-1": 315, "symmetry": "A1 (∥ c)", "relative_intensity": 0, "raman_active": true, "kinetic_energy": "O 79%", "motion": "turns HCO₂ groups"}, {"frequency_cm-1": 327, "symmetry": "E (⊥ c)", "relative_intensity": 0, "raman_active": true, "kinetic_energy": "O 89%", "motion": "turns HCO₂ groups"}, {"frequency_cm-1": 784, "symmetry": "E (⊥ c)", "relative_intensity": 0, "raman_active": true, "kinetic_energy": "O 75%, C 23%", "motion": "bends HCO₂ groups"}, {"frequency_cm-1": 786, "symmetry": "A1 (∥ c)", "relative_intensity": 6, "raman_active": true, "kinetic_energy": "O 73%, C 25%", "motion": "bends HCO₂ groups"}, {"frequency_cm-1": 1099, "symmetry": "A2", "relative_intensity": null, "raman_active": false, "kinetic_energy": "H 61%, C 34%", "motion": "bends HCO₂ groups"}, {"frequency_cm-1": 1112, "symmetry": "E (⊥ c)", "relative_intensity": 0, "raman_active": true, "kinetic_energy": "H 61%, C 34%", "motion": "bends HCO₂ groups"}, {"frequency_cm-1": 1381, "symmetry": "E (⊥ c)", "relative_intensity": 2, "raman_active": true, "kinetic_energy": "O 55%, C 41%", "motion": "stretches C–O symmetrically"}, {"frequency_cm-1": 1387, "symmetry": "A1 (∥ c)", "relative_intensity": 12, "raman_active": true, "kinetic_energy": "O 58%, C 39%", "motion": "stretches C–O symmetrically"}, {"frequency_cm-1": 1437, "symmetry": "A1 (∥ c)", "relative_intensity": 4, "raman_active": true, "kinetic_energy": "H 66%, O 22%", "motion": "bends HCO₂ groups"}, {"frequency_cm-1": 1461, "symmetry": "E (⊥ c)", "relative_intensity": 19, "raman_active": true, "kinetic_energy": "H 81%, O 15%", "motion": "bends HCO₂ groups"}, {"frequency_cm-1": 1597, "symmetry": "A1 (∥ c)", "relative_intensity": 8, "raman_active": true, "kinetic_energy": "C 58%, H 27%", "motion": "stretches C–O antisymmetrically"}, {"frequency_cm-1": 1601, "symmetry": "E (⊥ c)", "relative_intensity": 100, "raman_active": true, "kinetic_energy": "C 67%, O 20%", "motion": "stretches C–O antisymmetrically"}, {"frequency_cm-1": 3066, "symmetry": "A1 (∥ c)", "relative_intensity": 2, "raman_active": true, "kinetic_energy": "H 92%", "motion": "stretches C–H"}, {"frequency_cm-1": 3068, "symmetry": "E (⊥ c)", "relative_intensity": 0, "raman_active": true, "kinetic_energy": "H 92%", "motion": "stretches C–H"}]}, "structure": {"cell": {"a": 10.361, "c": 3.963}, "sites": [["Y", "3a", 0, 0, 0], ["H", "9b", 0.1612, 0.8388, 0.4754], ["C", "9b", 0.1796, 0.8204, 0.2119], ["O", "9b", 0.1315, 0.8685, 0.9831], ["O", "9b", 0.2492, 0.7508, 0.1608]], "relaxed_in": "r²SCAN", "starting_structure": "a calculated one from the Materials Project"}, "ground_state": {"method": "r²SCAN", "program": "dft", "energy_above_hull_meV_per_atom": 129, "magnetic_order": "none"}, "notes_on_the_results": {"notes": ["The Born charges, as means over directions and each element's atoms, are 4.08 for Y, 0.15 for H, 1.54 for C and −1.52 for O. A line's dipole needn't follow from the mean Born charges, since their principal values run from 0.35 to 3.34 for C and from −2.79 to −0.63 for O."]}, "run_times": {"this_property": ["r²SCAN DFPT Γ-point phonons, permittivity and Born charges with their ground state (13 atoms, 112 k-points, further k-points of its own for the field's response): 20 s on 16 vCPUs (Intel Xeon)."]}}